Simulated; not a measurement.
{"material": "amorphous La₃₂Lu₃₀Al₂₀Hf₁₈ oxide", "family": "amorphous high-κ oxides", "design": {"base": "La", "second": "Hf", "second_percent": 18, "third": "Al", "third_percent": 20, "fourth": "Lu", "fourth_percent": 30, "nitrogen": 0}, "nominal_atomic_percent": {"Al": 7.72, "Hf": 6.95, "La": 12.36, "Lu": 11.58, "O": 61.39}, "method": "One cell of this glass, which learned potentials quenched from the melt and DFT then relaxed. One cell's values scatter about the glass's. Springs kept the hot anions from pairing. So fast a quench leaves more disorder than a real glass has, and the composition may really crystallise or unmix. VASP then calculated the cells in r²SCAN+rVV10 at one k-point, without spin. A cell counts as relaxed if no force is over 0.15 eV/Å. A learned potential proposes how the ions follow a strain or a field, and directions in which it slides are pinned. That can leave one cell's modulus a fifth too high. The moduli are Voigt's averages, an upper bound. Neighbours are counted within 1.32 times the cation's usual distance to its three nearest anions, and their means are over the cations. The mean bond length averages each kind of bond's median. The formation energy is from the elements' crystals and molecules, whose runs had their own cutoff and k-meshes, with no correction. The electrons' responses are plain r²SCAN's. The spectrum is of independent electrons on a finer mesh, with the empty bands raised by HSE06's shift. Tauc's line is fitted where α is 30,000 to 200,000 per cm, and no gap is given where it ends well below the cells' lowest transitions. The index is at 633 nm, from ε∞ in a finite field, with that spectrum's dispersion.", "check_against_measurements": {"summary": "Against measurements on dense films and bulk glasses of oxides and oxynitrides, this method's mean error, and its root-mean-square error in a change, were: density 1% low and 5% (45 cases); Young's modulus 18% low and 21% (29 cases); index 1% high and 3% (34 cases); dielectric constant κ 3% low and 37% (76 cases); Tauc gap 13% low and 23% (31 cases, and 1 with no value). Over amorphous materials of all sorts, they were 1% high and 2% for 50 bond lengths, and 1% high and 13% for 53 coordination numbers. No formation energy or thermal conductivity was compared.", "properties": {"density": {"bar": "met", "least_change_taken_as_resolved": "12%"}, "Young's modulus": {"bar": "missed, with an error in a change of 21% (23% among films), against a bar of 11% and 64% for predicting no change", "least_change_taken_as_resolved": "26%"}, "refractive index": {"bar": "missed, with an error in a change of 4.1% among films, against a bar of 3.5% and 19% for predicting no change", "least_change_taken_as_resolved": "7%"}, "dielectric constant κ": {"bar": "missed, with an error in a change of 37% (45% among films), against a bar of 15% and 90% for predicting no change", "least_change_taken_as_resolved": "57%"}, "Tauc gap": {"bar": "missed, with an error in a change of 23%, against a bar of 9% and 39% for predicting no change", "least_change_taken_as_resolved": "26%"}, "mean bond length": {"bar": "missed, with an error in a change of 2.7% among films, against a bar of 2% and 22% for predicting no change", "least_change_taken_as_resolved": "4%"}, "mean coordination number": {"bar": "missed, with an error in a change of 13% (15% among films), against a bar of 10% and 69% for predicting no change", "least_change_taken_as_resolved": "17%"}}}, "known_limit": "In the comparison with measurements, five of nine films with much La or Zr had a calculated κ of 1.6 to 1.8 times the measured one, though two of LaLuO₃ had a third too little. So a rise in κ that comes from adding either may not be real.", "atoms_in_the_cell": {"Al": 8, "Hf": 7, "La": 12, "Lu": 12, "O": 62}, "density_g_per_cm3": 7.047, "mean_coordination": 5.846, "mean_bond_length_angstrom": 2.239, "formation_energy_ev_per_atom": -3.602, "static_dielectric_constant": 16.14, "refractive_index": 1.956, "tauc_gap_ev": 5.348, "electronic_dielectric_constant": 3.724, "hse06_gap_between_levels_at_gamma_ev": 4.957, "failures": ["It gave no elastic constants. They came out unstable, which this method's noise can cause."], "structure_from_the_learned_potential": {"cubic_cell_side_angstrom": 11.389, "positions_angstrom": {"Al": [[4.841, 4.657, 4.695], [5.394, 4.776, 1.518], [9.185, 0.33, 4.534], [8.599, 8.756, 0.51], [7.876, 10.236, 6.932], [3.933, 6.491, 10.487], [5.063, 1.405, 0.352], [7.087, 7.215, 2.804]], "Hf": [[1.685, 5.093, 5.583], [10.566, 11.224, 1.24], [7.923, 2.348, 2.24], [9.95, 2.401, 10.345], [2.421, 8.915, 9.113], [1.028, 7.928, 3.547], [10.873, 2.358, 7.03]], "La": [[10.912, 10.827, 9.004], [11.028, 7.741, 7.175], [2.543, 10.065, 1.387], [1.797, 10.878, 5.543], [0.376, 2.488, 3.609], [9.729, 5.132, 0.955], [7.771, 7.731, 9.085], [0.892, 5.076, 9.522], [3.951, 2.175, 3.078], [8.407, 4.436, 8.168], [6.279, 10.602, 3.534], [4.663, 6.066, 7.511]], "Lu": [[9.704, 5.278, 4.455], [4.451, 3.624, 10.034], [4.899, 10.165, 7.252], [0.074, 8.074, 11.354], [2.222, 5.333, 1.86], [1.575, 2.041, 0.344], [4.059, 8.134, 4.064], [2.938, 1.078, 8.736], [5.673, 2.071, 6.791], [5.443, 8.283, 0.421], [9.589, 8.76, 3.935], [7.173, 7.216, 5.674]], "O": [[7.012, 4.028, 1.853], [3.797, 8.236, 7.746], [6.031, 6.574, 1.593], [6.713, 8.875, 7.092], [2.089, 3.178, 2.048], [5.593, 6.809, 9.999], [7.857, 6.051, 3.81], [8.409, 10.266, 5.224], [0.651, 6.058, 0.529], [6.992, 6.124, 7.455], [9.506, 3.844, 6.188], [4.925, 3.155, 0.693], [7.838, 1.282, 3.944], [9.564, 1.366, 8.578], [9.305, 7.283, 5.606], [4.891, 1.51, 9.998], [10.596, 6.975, 3.207], [6.356, 8.321, 3.984], [6.723, 0.177, 7.048], [8.136, 8.545, 2.186], [2.298, 1.284, 4.248], [0.786, 5.723, 7.184], [2.458, 2.864, 9.929], [5.525, 3.041, 4.9], [3.236, 5.469, 9.274], [0.284, 9.182, 1.872], [1.269, 9.844, 10.647], [5.231, 6.316, 5.136], [9.72, 10.916, 3.048], [6.237, 1.037, 1.687], [0.027, 9.096, 4.955], [9.157, 9.574, 7.961], [7.155, 9.084, 11.002], [3.967, 0.889, 6.946], [11.3, 3.502, 0.029], [9.375, 7.269, 11.387], [0.813, 4.948, 3.753], [3.607, 10.532, 9.057], [0.847, 3.227, 5.852], [4.542, 10.032, 5.137], [11.286, 0.871, 10.839], [9.849, 9.849, 11.308], [5.619, 3.681, 8.186], [2.658, 7.341, 2.433], [9.209, 1.463, 0.915], [3.952, 5.391, 0.441], [10.493, 1.047, 5.415], [3.49, 0.832, 0.983], [0.935, 1.05, 7.775], [3.436, 8.124, 10.904], [10.76, 3.536, 8.731], [1.154, 9.623, 7.664], [9.558, 3.609, 2.918], [4.797, 9.448, 2.093], [3.523, 4.507, 5.892], [2.349, 9.554, 3.709], [8.651, 3.892, 10.598], [9.555, 6.384, 8.598], [0.82, 0.661, 1.906], [2.166, 7.074, 5.056], [4.322, 4.652, 3.002], [0.859, 7.501, 9.403]]}}, "structure_relaxed_by_dft": {"cubic_cell_side_angstrom": 11.362, "positions_angstrom": {"Al": [[4.838, 4.638, 4.672], [5.392, 4.774, 1.514], [9.16, 0.327, 4.547], [8.522, 8.788, 0.479], [7.885, 10.194, 6.934], [3.898, 6.466, 10.455], [5.077, 1.405, 0.329], [7.077, 7.236, 2.766]], "Hf": [[1.693, 5.054, 5.584], [10.539, 11.173, 1.245], [7.901, 2.34, 2.269], [9.884, 2.362, 10.33], [2.41, 8.891, 9.111], [1.046, 7.956, 3.569], [10.856, 2.336, 7.016]], "La": [[10.887, 10.791, 8.993], [11.025, 7.72, 7.163], [2.52, 10.069, 1.393], [1.801, 10.886, 5.563], [0.387, 2.459, 3.605], [9.604, 5.09, 0.942], [7.761, 7.693, 9.072], [0.845, 5.061, 9.514], [3.964, 2.173, 3.028], [8.401, 4.412, 8.14], [6.273, 10.588, 3.544], [4.661, 6.055, 7.486]], "Lu": [[9.755, 5.258, 4.435], [4.465, 3.648, 10.0], [4.903, 10.131, 7.267], [0.026, 8.033, 11.347], [2.194, 5.336, 1.869], [1.55, 2.048, 0.328], [4.063, 8.119, 4.05], [2.947, 1.088, 8.725], [5.677, 2.059, 6.75], [5.394, 8.268, 0.414], [9.579, 8.743, 3.899], [7.2, 7.197, 5.651]], "O": [[7.024, 4.04, 1.836], [3.793, 8.21, 7.75], [6.003, 6.565, 1.59], [6.717, 8.841, 7.084], [2.077, 3.181, 2.037], [5.568, 6.752, 9.976], [7.937, 6.1, 3.718], [8.408, 10.219, 5.229], [0.627, 6.026, 0.516], [6.996, 6.108, 7.44], [9.505, 3.804, 6.162], [4.935, 3.15, 0.697], [7.806, 1.285, 3.985], [9.525, 1.337, 8.541], [9.33, 7.23, 5.605], [4.91, 1.525, 9.948], [10.628, 6.971, 3.186], [6.345, 8.303, 3.975], [6.735, 0.164, 7.053], [8.066, 8.618, 2.157], [2.33, 1.28, 4.214], [0.755, 5.682, 7.158], [2.446, 2.889, 9.898], [5.533, 3.025, 4.832], [3.2, 5.465, 9.229], [0.225, 9.202, 1.887], [1.255, 9.827, 10.641], [5.262, 6.281, 5.11], [9.668, 10.917, 3.041], [6.204, 1.042, 1.711], [0.033, 9.101, 4.96], [9.161, 9.508, 7.956], [7.09, 9.098, 10.921], [3.961, 0.869, 6.918], [11.213, 3.488, 0.04], [9.271, 7.263, 0.024], [0.791, 4.905, 3.771], [3.602, 10.506, 9.072], [0.881, 3.189, 5.855], [4.54, 10.004, 5.151], [11.236, 0.862, 10.819], [9.803, 9.832, 11.253], [5.631, 3.692, 8.129], [2.646, 7.363, 2.409], [9.149, 1.451, 0.918], [3.932, 5.367, 0.435], [10.503, 1.021, 5.401], [3.48, 0.839, 0.913], [0.941, 1.027, 7.754], [3.392, 8.093, 10.881], [10.725, 3.489, 8.721], [1.164, 9.603, 7.652], [9.54, 3.577, 2.913], [4.775, 9.441, 2.102], [3.543, 4.486, 5.884], [2.345, 9.572, 3.708], [8.569, 3.854, 10.55], [9.557, 6.335, 8.639], [0.821, 0.652, 1.898], [2.177, 7.038, 5.044], [4.3, 4.657, 2.989], [0.831, 7.498, 9.387]]}}, "run_times": ["melt and quench on the learned potential PET-MAD-S 1.6 (with VASP's single points, to correct its pressure), 6 runs (101 atoms): 7,446 to 23,428 s each on 4 vCPUs (AMD EPYC, Intel Xeon).", "r²SCAN+rVV10 relaxation in VASP, 6 runs (101 atoms): 1,736 to 9,022 s each on 16 vCPUs (AMD EPYC).", "r²SCAN response to a field in VASP, 4 runs (101 atoms): 2,536 to 5,132 s each on 16 vCPUs (AMD EPYC, Intel Xeon).", "r²SCAN+rVV10 force constants in VASP, 4 runs (101 atoms): 2,004 to 2,805 s each on 16 vCPUs (AMD EPYC).", "r²SCAN+rVV10 elastic constants in VASP, 5 runs (101 atoms): 2,019 to 3,668 s each on 16 vCPUs (AMD EPYC, Intel Xeon).", "HSE06 levels in VASP, 4 runs (101 atoms): 591 to 2,032 s each on 16 vCPUs (AMD EPYC, Intel Xeon).", "r²SCAN optical spectrum in VASP, 4 runs (101 atoms): 1,478 to 2,630 s each on 16 vCPUs (AMD EPYC, Intel Xeon).", "r²SCAN+rVV10 elastic constants in VASP, with no result: 3,079 s on 16 vCPUs (AMD EPYC)."]}